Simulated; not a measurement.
{"formula": "CsI", "space_group": "Pm-3m", "property": "the electronic and static permittivities, Born charges and optical vibrations at Γ", "method": {"name": "the dielectric response, starting from the crystal as relaxed in r²SCANh", "program": "our DFT code", "run_in": "r²SCANh", "as_run": ["Our DFT code calculated the response to a field and the vibrations at Γ by perturbation theory in r²SCANh, for the relaxed crystal."], "by_quantity": ["birefringence: r²SCANh, of the electrons alone, at long wavelengths; in size", "refractive index: r²SCANh, of the electrons alone, at long wavelengths"], "in_general": "Perturbation theory gives the electronic permittivity and, except in most magnets, the Born charges. Where it can't take the ground state's functional, another stands in. Harmonic vibrations give the ions' part. Against measurements, r²SCAN's electronic permittivity was typically 5% off (HSE06's 2%), at worst 31% high or 66% low, and the top frequency 3%. Across 120 crystals, r²SCAN's static permittivity was typically 4% off below 20, and 21% above. Our DFT code gives the electrons' response and force constants. A repeat uses VASP. Our own scripts take slopes where runs give only forces or Berry phases, impose symmetry and sum rules, find the modes, and apply Gonze and Lee's formulas."}, "notes": ["Our DFT code calculated the response to a field and the vibrations at Γ by perturbation theory in r²SCANh, for the relaxed crystal."], "values": {"electronic_permittivity": 3.04, "static_permittivity": 7.1, "refractive_index": 1.742, "birefringence": 0, "lowest_optical_vibration_at_Γ_in_cm⁻¹": 56, "highest_vibration_at_Γ_without_the_longitudinal_shift_in_cm⁻¹": 56, "highest_vibration_at_Γ_with_the_longitudinal_shift_in_cm⁻¹": 86}, "structure": {"cell": {"a": 4.617}, "sites": [["Cs", "1a", 0, 0, 0], ["I", "1b", 0.5, 0.5, 0.5]], "relaxed_in": "r²SCANh", "starting_structure": "a measured one from the Crystallography Open Database"}, "notes_on_the_results": {"notes": ["Electronic permittivity ε∞, with the ions held: 3.04. Well below the gap and above the vibrations, the mean gives a refractive index of 1.742.", "Born charges in e, as means over directions: Cs +1.29, I −1.29.", "Static permittivity, with the ions free and the cell held: 7.11. The ions' part comes from the vibration at 56 cm⁻¹, whose kinetic energy is 51% I and 49% Cs.", "Optical vibrations at Γ, without the longitudinal shift, in cm⁻¹: 56* (×3). Those marked * are infrared-active. With the field that a long polar wave brings, the highest frequency in any direction is 86 cm⁻¹."]}, "run_times": {"this_calculation": ["Our DFT code, r²SCANh DFPT Γ-point phonons with their ground state (2 atoms, 5×5×5 k-mesh): 59 s on 16 vCPUs (Intel Xeon).", "Our DFT code, r²SCANh single point (2 atoms, 32 k-points): 3 s on 16 vCPUs (Intel Xeon).", "Our DFT code, r²SCANh DFPT permittivity and Born charges with their ground state, 2 runs (2 atoms): 22 s (5×5×5 k-mesh) and 28 s (32 k-points) on 16 vCPUs (Intel Xeon).", "Together these used 30 vCPU-minutes."]}}